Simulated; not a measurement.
{"formula": "In3AsTe3", "space_group": "Cm", "property": "Seebeck coefficient against doping and temperature", "of": {"carriers": "electrons"}, "method": {"name": "Boltzmann equation at a constant relaxation time, on HSE06's bands with spin–orbit coupling, as our own script fitted them to its levels and r²SCAN's", "program": "The DFT code and BoltzTraP2 26.3.1", "known_error": "In our tests on five undoped semimetals at 300 K, it had the wrong sign in two, and missed the measured coefficients by 8 to 79 μV/K, while it gave another, Fe₂VAl, a false gap of about 1 eV. In later tests with the DFT code on ScAs and WSi₂, whose bands overlap by over 1 eV, it had the right signs, and missed their small coefficients by up to 7 μV/K. In our tests on 16 doped crystals with gaps under 1 eV in r²SCAN, it missed 66 measured coefficients by 20 μV/K in the median, and nine in ten by under 70."}, "notes": ["BoltzTraP2 interpolated the bands from 260 k-points that symmetry leaves distinct, and misses further points near the edges by about 1 meV.", "The undoped values hang on the gap, and the coefficient above all on the assumption that electrons and holes have the same relaxation time. At 300 K they hold only for a perfect crystal, since a real one's defects can outnumber so few carriers.", "Each mass is that of one parabolic band with as many electrons and the same conductivity or Seebeck coefficient. Those are of the electrons alone, and count the undoped crystal's own among them.", "The values without an axis are for grains of all orientations side by side. In so low a symmetry the axes are the conductivity's principal ones, which are found anew at each doping and temperature.", "While one sign of carrier conducts, the coefficient depends on how the relaxation time changes with energy, and not on its length. The second set of values has scattering in proportion to the density of states, which in doped crystals missed measurements by more, nearly always falling short, and sometimes had the wrong sign.", "Doping only moves the Fermi level in the static crystal's bands, which is crude at 10²¹ per cm³. Phonon drag and polarons are left out, and whether the crystal can be so doped or so heated isn't calculated.", "The remaining notes are on the crystal's structure and ground state.", "The ground state's two gaps alone don't show whether spin–orbit coupling has inverted the bands."], "caution": "Some of these results are doubtful; see the notes after them.", "structure": {"cell": {"a": 14.467, "b": 4.343, "c": 7.574, "beta": 99.51}, "sites": [["In", "2a", 0, 0, 0], ["In", "2a", 0.2426, 0, 0.774], ["In", "2a", 0.4942, 0, 0.5207], ["As", "2a", 0.4293, 0, 0.8245], ["Te", "2a", 0.1902, 0, 0.1027], ["Te", "2a", 0.6894, 0, 0.5347], ["Te", "2a", 0.9116, 0, 0.3126]], "relaxed_in": "r²SCAN+rVV10", "starting_structure": "a calculated one, made by putting other elements into a structure from the Materials Project or the Crystallography Open Database and relaxing it with the learned potential PET-OMat"}, "values": {"net_doping_per_cm3": [1e+18, 1e+19, 1e+20, 1e+21], "seebeck_coefficient_microvolt_per_K": {"300 K": [-188, -64, null, null], "600 K": [-267, -121, null, null], "900 K": [-188, -167, -92, null]}, "seebeck_coefficient_with_scattering_by_density_of_states_microvolt_per_K": {"300 K": [-132, -29, null, null], "600 K": [-211, -63, null, null], "900 K": [-197, -96, 11, null]}, "seebeck_coefficient_by_axis_microvolt_per_K": {"best conducting": {"300 K": [-185, -63, null, null], "600 K": [-252, -120, null, null], "900 K": [-110, -162, -96, null]}, "second": {"300 K": [-194, -68, null, null], "600 K": [-280, -126, null, null], "900 K": [-241, -175, -93, null]}, "third": {"300 K": [-185, -62, null, null], "600 K": [-272, -115, null, null], "900 K": [-255, -160, -82, null]}}, "conductivity_over_relaxation_time_1e18_per_ohm_m_s": {"300 K": [0.28, 2.3, null, null], "600 K": [0.26, 2.1, null, null], "900 K": [0.56, 2.0, 12, null]}, "conductivity_over_relaxation_time_by_axis_1e18_per_ohm_m_s": {"best conducting": {"300 K": [0.34, 2.6, null, null], "600 K": [0.31, 2.5, null, null], "900 K": [0.73, 2.3, 14, null]}, "second": {"300 K": [0.27, 2.4, null, null], "600 K": [0.26, 2.3, null, null], "900 K": [0.56, 2.1, 14, null]}, "third": {"300 K": [0.23, 1.8, null, null], "600 K": [0.21, 1.7, null, null], "900 K": [0.41, 1.5, 7.9, null]}}, "undoped_seebeck_coefficient_microvolt_per_K": {"300 K": -368, "600 K": -211, "900 K": -157}, "undoped_seebeck_coefficient_with_scattering_by_density_of_states_microvolt_per_K": {"300 K": -633, "600 K": -319, "900 K": -215}, "undoped_seebeck_coefficient_by_axis_microvolt_per_K": {"best conducting": {"300 K": -152, "600 K": -77, "900 K": -48}, "second": {"300 K": -501, "600 K": -298, "900 K": -234}, "third": {"300 K": -655, "600 K": -364, "900 K": -268}}, "undoped_conductivity_over_relaxation_time_1e18_per_ohm_m_s": {"300 K": 0.00067, "600 K": 0.078, "900 K": 0.47}, "undoped_conductivity_over_relaxation_time_by_axis_1e18_per_ohm_m_s": {"best conducting": {"300 K": 0.00097, "600 K": 0.11, "900 K": 0.64}, "second": {"300 K": 0.00058, "600 K": 0.071, "900 K": 0.45}, "third": {"300 K": 0.00047, "600 K": 0.054, "900 K": 0.32}}, "undoped_carriers_of_each_sign_per_cm3": {"300 K": 1800000000000000.0, "600 K": 2.6e+17, "900 K": 1.8e+18}, "fermi_level_above_the_conduction_band_bottom_eV": {"300 K": [0.02, 0.16, null, null], "600 K": [-0.03, 0.14, null, null], "900 K": [-0.04, 0.11, 0.47, null]}, "conductivity_mass_in_electron_masses": {"300 K": [0.1, 0.12, null, null], "600 K": [0.11, 0.13, null, null], "900 K": [0.13, 0.15, 0.23, null]}, "seebeck_mass_in_electron_masses": {"300 K": [0.086, 0.1, null, null], "600 K": [0.096, 0.11, null, null], "900 K": [0.11, 0.12, 0.23, null]}, "highest_power_factor_over_relaxation_time_1e10_W_per_m_K2_s": {"300 K": 1.1, "600 K": 3.8, "900 K": 11}, "doping_at_that_power_factor_per_cm3": {"300 K": 3e+18, "600 K": 1e+20, "900 K": 1e+20}, "seebeck_coefficient_at_that_power_factor_microvolt_per_K": {"300 K": -112, "600 K": -56, "900 K": -92}, "with_a_coefficient_of_at_least_100_microvolt_per_K": {"highest_power_factor_over_relaxation_time_1e10_W_per_m_K2_s": {"600 K": 3.1, "900 K": 7.1}, "doping_at_that_power_factor_per_cm3": {"600 K": 8e+18, "900 K": 5e+19}, "seebeck_coefficient_at_that_power_factor_microvolt_per_K": {"600 K": -132, "900 K": -100}}, "gap_of_these_bands_eV": 0.37}, "ground_state": {"method": "r²SCAN+rVV10", "program": "dft", "energy_above_hull_meV_per_atom": 9, "magnetic_order": "none"}, "notes_on_the_results": {"notes": ["The bands are r²SCAN's, corrected by a fit to HSE06's own levels at 60 k-points. Near the edges the fit misses a point that is left out of it by about 8 meV, on average.", "The bands have a gap of 0.37 eV, against a gap of 0.08 eV in r²SCAN with spin–orbit coupling. HSE06 was made self-consistent on a thin k-mesh, which can widen a narrow gap by about 0.05 eV.", "Within 0.3 eV of their bottom, the conduction bands have minima at Γ (one valley).", "The undoped crystal's own electrons and holes change the coefficient by 10 μV/K or more up to 10¹⁸ per cm³ at 600 K and up to 10¹⁸ at 900 K, and the second set's often at heavier doping and lower temperature too. Those values hang on the gap, and on giving electrons and holes the same relaxation time.", "A null Seebeck coefficient at one doping is where the Fermi level would lie over 0.5 eV beyond the gap, which wasn't calculated.", "The highest power factor is sought among the dopings of 10¹⁷ to 10²¹ per cm³ that give the coefficient the carriers' own sign, and leave the Fermi level within 0.5 eV of the gap. At 600 and 900 K it is still rising at one of those limits. At 600 and 900 K its coefficient is under 100 μV/K in size, so the carriers' own conduction of heat would leave a poor thermoelectric.", "The remaining notes are on the crystal's structure and ground state.", "In r²SCAN+rVV10, a gap as narrow as this crystal's is often half the real one, or less."]}, "run_times": {"this_property": ["r²SCAN single point, 2 runs (7 atoms): 5 s (48 k-points) and 30 s (160 k-points) on 4 vCPUs.", "r²SCAN single point with band energies, 3 runs (7 atoms, 96 k-points): from 11 s (bands at 5 k-points) to 34 s (bands at 141 k-points) on 4 vCPUs, summing to 72 s.", "r²SCAN+SOC single point with band energies, 7 runs (7 atoms, 80 k-points): from 19 s (bands at 7 k-points) to 63 s (bands at 113 k-points) on 16 vCPUs (AMD EPYC), summing to 4.0 min.", "Gaussian-process model of a hybrid's correction to the bands, 4 runs: 1 s each on 4 vCPUs, summing to 4 s.", "HSE06+SOC single point with band energies, 3 runs (7 atoms, 16 k-points, light settings): from 3.6 min (bands at 16 k-points) to 4.1 min (bands at 21 k-points) on 16 vCPUs (AMD EPYC), summing to 12 min.", "BoltzTraP2, band interpolation and Boltzmann transport (7 atoms, 12 bands, 260 irreducible k-points): 14 s on 4 vCPUs (Intel Xeon).", "BoltzTraP2, band interpolation and search for valleys (7 atoms, 12 bands, 260 irreducible k-points): 9 s on 4 vCPUs (Intel Xeon).", "Together these used 4.3 vCPU-hours."]}}